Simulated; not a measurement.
{"formula": "SrPd2Sn", "space_group": "Pnma", "property": "optical response and colour of a metal", "method": {"name": "r²SCAN", "program": "dft", "known_error": "In our tests on 21 metals, its reflectance near 633 nm missed the measured one by 4 percentage points in the median, but by 19 to 28 in copper, TiN and AuAl₂, and in an earlier test by 38 in VN."}, "notes": ["The spectrum is that of independent particles, without local fields or spin–orbit coupling. The free electrons' damping isn't calculated, but taken as 0.1 eV. The transitions between bands are smeared by 0.1 eV, and their lifetimes, which would smooth peaks and dips, are left out.", "A reflectance is a flat surface's at normal incidence, and the colour is that of its mirror reflection in daylight. They and ε are means over polarisations. The film is free-standing and has that mean ε, and the sunlight is AM1.5G. The sphere is far smaller than the wavelength, and a value for a range is a mean over photon energy.", "The lowest plasmon is taken as the first energy at which ε₁ rises through zero with an ε₂ under 2, or under 5 if that zero is sharp. The strongest peak of energy loss can lie far higher. Over 8 eV ε₁ often grazes zero, so the plasmon can be many eV wide, and another zero could have counted. Its energy hasn't been tested against measurement."], "structure": {"cell": {"a": 7.911, "b": 7.113, "c": 6.462}, "sites": [["Sr", "4c", 0.0188, 0.25, 0.1585], ["Pd", "8d", 0.1635, 0.0564, 0.5828], ["Sn", "4c", 0.3656, 0.25, 0.8426]], "relaxed_in": "r²SCAN", "starting_structure": "a calculated one from the Alexandria database"}, "values": {"unscreened_plasma_energy_of_free_electrons_eV": 3.4, "least_unscreened_plasma_energy_over_polarisations_eV": 2.73, "polarisation_of_plasmon_and_onset": "along b", "lowest_plasmon_eV": 11.0, "interband_onset_eV": null, "reflectance_percent": {"450 nm": 50, "550 nm": 52, "633 nm": 51, "650 nm": 50}, "permittivity_at_633_nm": {"ε1": 1.6, "ε2": 18}, "interband_ε2": {"0.5 eV": 57, "0.75 eV": 27, "1 eV": 19, "1.25 eV": 16, "1.5 eV": 14, "2 eV": 18, "3 eV": 8.3, "5 eV": 4.5}, "colour_CIELAB": {"L*": 77, "a*": -2, "b*": 2, "C*": 3}, "sunlight_absorbed_by_an_opaque_piece_percent": 46, "daylight_through_a_10_nm_film_percent": 27, "width_of_hyperbolic_range_eV": 0.0, "absorption_of_a_small_sphere_in_water_um2_per_um3": {"400 to 700 nm": 21, "700 to 1350 nm": 7.8}, "mean_interband_ε2_from_800_to_2500_nm": 24}, "ground_state": {"method": "r²SCAN", "program": "dft", "energy_above_hull_meV_per_atom": 0, "magnetic_order": "none"}, "notes_on_the_results": {"notes": ["The free electrons' plasma energy is 3.40 eV (3.2 along a, 4.1 along b and 2.7 along c). The plasmon is given for light polarised along b, where the crystal conducts best. That polarisation's ε₁ first rises through zero at 1.64 eV, but with an ε₂ of 15 that is too damped to count as a plasmon. The lowest zero that is sharp, or has little loss, is the plasmon at 11.00 eV.", "Up to 8 eV, the mean ε₂ of the transitions between bands has a local peak of 18 at 2.0 eV. For light polarised along b, the ε₂ of the transitions between bands is already over 1 at 0.3 eV, the lowest energy that is looked at, so no onset is given. A clear window, in which it stays under 1 just above the plasmon, is looked for only where the plasmon lies under 5 eV.", "At 633 nm, by axis, ε is 4.6 + 19i along a, −0.96 + 18i along b and 1.0 + 16i along c. Depending on the polarisation, it reflects 50% along a, 53% along b and 49% along c, a contrast of 4 points.", "The absorption of a small sphere of it in water has no strong, clear peak between 0.5 and 5 eV, but rises to 76 μm² per μm³ by 5 eV. The sphere's plasmon needs ε₁ near −3.5 and a small ε₂.", "From 4.54 eV to 6.71 eV, ε₁ is negative for one polarisation and positive for another, and that is the widest of several such stretches. But to count as hyperbolic it has to be larger in size than ε₂ in both, and no such range is 0.05 eV wide. Within that stretch it comes nearest at 4.92 eV, where ε is −0.82 + 4.8i along a, −0.46 + 3.6i along b and 0.85 + 5.0i along c."]}, "run_times": {"this_property": ["r²SCAN single point with independent-particle optics (16 atoms, 160 k-points, 80-point k-mesh for the optics, 284 bands, k·p interpolation between the k-points): 3.0 min on 4 vCPUs (AMD EPYC)."]}}